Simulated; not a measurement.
{"defect": "a vacancy of O", "place": "1.3 Å into the amorphous SiO₂ from interface 2, β-Ga₂O₃(-201) over amorphous SiO₂", "stack": "amorphous SiO₂ on β-Ga₂O₃(-201)", "series": ["the O vacancy in a stack of amorphous SiO₂ on β-Ga₂O₃(-201), by its depth at interface 2, β-Ga₂O₃(-201) over amorphous SiO₂"], "model": "The clean cell has 249 atoms and is 10.6 × 10.6 Å in the plane. It repeats 14 Å of β-Ga₂O₃ and 13 Å of amorphous SiO₂, with no vacuum. The periodic stack has 14 Å of β-Ga₂O₃(-201), at its own lattice, and 13 Å of amorphous SiO₂, with two abrupt interfaces and no hydrogen. The glass was melted and quenched between the crystal's faces, with springs to keep the crystal whole, on the learned potential NEP89, and then annealed on the learned potential PET-MAD, while a restraint kept the layers from polarising along the normal. This one was chosen from 8 that r²SCAN relaxed, by their energies, gaps, built-in fields and odd coordinations. r²SCAN aged it by keeping whichever of 210 local disturbances lowered it, and relaxed its atoms and its period. In r²SCAN its highest filled orbital is a tail state, mostly on one O atom. It is one model of many possible local structures. In HSE06 the clean stack has filled states on O up to 0.4 eV over the crystal's valence edge, which can take a hole from a defect.", "method": "Plane-wave PAW DFT in our DFT code, with waves that fade out about a cutoff of 510 eV and end at 561, the one k-point (¼, ¼, ¼) and 0.01 eV of Gaussian smearing. The meta-GGA r²SCAN and the screened hybrid HSE06 each relaxed all the atoms, at a fixed lattice. The learned potential PET-MAD, which knows no charge, relaxed 48 starts near this site and proposed 15 forms. Rough neutral single points, and then the relaxed states' orbitals, suggested which charges could be stable with the Fermi level between about -0.4 and 5.8 eV on HSE06's scale below. No charge past ±4 was tried, nor past ±2 in a cell that differs from the clean one only by an O atom or an added H. r²SCAN relaxed the likeliest forms, and some that were built by rule, with the charge +2, +1 or 0. In each charge that it held, it also relaxed any new form among the lowest two that another learned potential found from those forms and 32 or more distortions. That search had two rounds, whose starts and forms are counted together, repeats included. The second had more and other distortions, and handed up to twice as many forms to r²SCAN. HSE06 relaxed the lowest of them and further starts, with the charge +2, +1 or 0. Each charge's lowest state was then solved again, in every functional, with a free spin and a search for lower electronic states. A charge counts only if it stays at the defect. Its periodic images are removed by this study's own solution of Komsa and Pasquarello's model, with a Gaussian charge and a fitted dipole between layers of calculated permittivity, lined up at the far atoms. As a check, HSE06 relaxed each state again in a cell of twice the area, without that search. A layer's band edges are calculated apart, in the same functional on a k-mesh, and lined up by the potential at its inner atoms. They are the bulk material's, and lack a thin layer's confinement, though a monolayer's are those of the lone sheet. A crystal's have r²SCAN's shift from spin–orbit coupling, which nothing else has, and a glass's lie in the tails of its bands. No energy has vibrations or temperature.", "known_errors": "Against 10 measured levels of dangling bonds at Si and SiC under SiO₂, HSE06 was 0.58 eV off on average (28% of the gap). That failed our check, as it did no better between like cases than predicting no change. On Si its +1/0 levels were on average 0.31 eV too low (28%), and its 0/−1 levels 0.13 eV too high (12%). On SiC those of a C adatom over a second-layer C, which may not be the measured centre, were 2.01 eV too high (62%). Against 46 measured levels of main-group defects in bulk crystals, placed in the middle of such stacks' channels, HSE06 gave a value for 43, and was 0.13 eV off on average (7% of the gap). That missed our marks, but beat predicting no change between like cases. Against 24 measured levels of transition metals placed likewise, HSE06 was 0.18 eV off on average (13% of the gap). That passed our check. Against 9 measured levels in insulators, which are less surely assigned, HSE06 gave a value for 7, and was 0.54 eV off on average (8% of the insulator's calculated gap), mostly too low. That missed our marks, but beat predicting no change between like cases. Against 36 measured valence offsets at insulators, HSE06 was 0.73 eV off on average (36% of their size), mostly too low. That missed our marks, but beat predicting no change between like cases. HSE06's isotropic hyperfine couplings were a median of 22% from 9 measured ones. That missed our marks, but beat predicting no change between like cases. This stack's HSE06 barrier for holes from β-Ga₂O₃ into amorphous SiO₂, as a mean over its interfaces, is 0.39 eV (39%) under the median of 3 laboratories' measurements, which span 0.8 eV. A 4×4 k-mesh moved r²SCAN's formation energies of seven defects by up to 0.03 eV (about 1%) in a stack on Si that is 12 Å wide, and a Si vacancy's by 0.18 eV (about 5%) in one of 11 Å. The search for forms had one round unless the method says two, and it can miss a lower one, above all in a glass. After one round, a harder search put some charge over 0.1 eV lower in r²SCAN in 18 of 70 random defects, by 0.55 eV on average (19% of those formation energies) and up to 1.3. After two, a third round did so in 8 of 50 others, by 0.47 eV on average (23% of those formation energies) and up to 1.0. A state with fewer than two unpaired electrons had our DFT code's light search for lower electronic states, and its standard one lowered none of 180 such states. In 139 defects, VASP's r²SCAN levels on the same structures differed by 0.02 eV on average (0.8% of the first layer's HSE06 gap).", "notes": ["The defect may have further levels in its own layer's wider gap, since a charge whose orbital lies in the bands of β-Ga₂O₃ can't be kept on it here."], "conventions": "Edges, levels and orbitals count from each functional's own valence edge of β-Ga₂O₃, where that layer comes nearest to the defect. A formation energy has the Fermi level there, and exchanges atoms with O₂ molecules. Atoms keep their numbers in the clean stack. The near atoms' places count from the defect's centre, with z across the layers. Each is at its periodic image nearest that, so a bond may cross the cell's edge. An IAO charge is an atom's charge in our DFT code's intrinsic atomic orbitals. A distortion includes any shift of whole layers against each other, which so small a cell can exaggerate.", "the_site_in_the_clean_stack_in_HSE06": {"atoms": [{"atom": "O186", "bonds_angstrom": ["Si 1.628", "Si 1.631"], "bond_angles_degrees": [140.3], "iao_charge": -0.9}], "distances_between_its_neighbours_angstrom": [3.07]}, "band_edges_eV": {"HSE06": {"β-Ga₂O₃": {"valence": 0.0, "conduction": 4.19}, "amorphous SiO₂": {"valence": -0.4, "conduction": 7.07}}, "HISS": {"β-Ga₂O₃": {"valence": 0.0, "conduction": 5.35}, "amorphous SiO₂": {"valence": -0.41, "conduction": 8.13}}, "TASK": {"β-Ga₂O₃": {"valence": 0.0, "conduction": 4.22}, "amorphous SiO₂": {"valence": -0.46, "conduction": 8.04}}, "r²SCAN": {"β-Ga₂O₃": {"valence": 0.0, "conduction": 3.02}, "amorphous SiO₂": {"valence": -0.38, "conduction": 5.99}}, "G₀W₀ from HSE06, in the bulk crystal, on HSE06's scale, with no like correction to the defect's levels": {"known_error": "G₀W₀'s edges aren't shown to be better than the hybrids'. It has no vertex terms or vibrations, its gap of Si is 1.41 eV, or 26% over the 1.12 measured at room temperature, and a start from r²SCAN made seven crystals' gaps 6 to 15% narrower.", "β-Ga₂O₃": {"valence": -1.09, "conduction": 4.38}}}, "lowest held charges as the Fermi level rises through the gap of β-Ga₂O₃": {"HSE06": ["+2", "0"], "HISS": ["+2", "0"], "TASK": ["+2", "0"], "r²SCAN": ["+2", "0"]}, "charge_transition_levels": [{"charges": "+2/+1", "eV": {"HSE06": 3.77, "HISS": 4.41, "TASK": 3.05, "r²SCAN": 2.84}, "against β-Ga₂O₃": {"in the gap": ["HSE06", "HISS", "TASK", "r²SCAN"]}, "in_HSE06": {"both_charges_can_be_the_lowest": false, "mass_weighted_distortion_angstrom_root_u": 9.6, "note": "The two charges differ in their bonds, so the distortion and any relaxation energy include that rebonding, which may have a barrier.", "from the edges of β-Ga₂O₃, eV": {"over_valence": 3.77, "under_conduction": 0.42}, "from the edges of amorphous SiO₂, eV": {"over_valence": 4.17, "under_conduction": 3.31}, "at the fixed atoms of charge +1": {"vertical_level_eV": 1.24, "relaxation_energy_eV": 2.52}, "eV in a cell of twice the area": 3.7}}, {"charges": "+2/0", "eV": {"HSE06": 3.31, "HISS": 4.08, "TASK": 2.37, "r²SCAN": 2.42}, "against β-Ga₂O₃": {"in the gap": ["HSE06", "HISS", "TASK", "r²SCAN"]}, "in_HSE06": {"both_charges_can_be_the_lowest": true, "mass_weighted_distortion_angstrom_root_u": 21.6, "note": "The two charges differ in their bonds, so the distortion and any relaxation energy include that rebonding, which may have a barrier.", "from the edges of β-Ga₂O₃, eV": {"over_valence": 3.31, "under_conduction": 0.89}, "from the edges of amorphous SiO₂, eV": {"over_valence": 3.7, "under_conduction": 3.77}, "eV in a cell of twice the area": 3.26}}, {"charges": "+1/0", "eV": {"HSE06": 2.84, "HISS": 3.74, "TASK": 1.69, "r²SCAN": 2.0}, "against β-Ga₂O₃": {"in the gap": ["HSE06", "HISS", "TASK", "r²SCAN"]}, "in_HSE06": {"both_charges_can_be_the_lowest": false, "mass_weighted_distortion_angstrom_root_u": 17.1, "note": "The two charges differ in their bonds, so the distortion and any relaxation energy include that rebonding, which may have a barrier.", "from the edges of β-Ga₂O₃, eV": {"over_valence": 2.84, "under_conduction": 1.35}, "from the edges of amorphous SiO₂, eV": {"over_valence": 3.24, "under_conduction": 4.23}, "at the fixed atoms of charge 0": {"vertical_level_eV": 0.8, "relaxation_energy_eV": 2.04}, "eV in a cell of twice the area": 2.81}}], "U = E(q+1) + E(q−1) − 2E(q), in eV, by q": {"+1": {"HSE06": -0.93, "HISS": -0.67, "TASK": -1.36, "r²SCAN": -0.84}}, "charge_states": [{"charge": "+2", "formation_energy_eV": {"HSE06": -1.39, "HISS": -2.45, "r²SCAN": 0.64}, "in_HSE06": {"net_spin_moment_mu_B": 0, "atoms": [{"atom": "Si173", "bonds_angstrom": {"O237": 1.616, "O140": 1.624, "O218": 1.63, "O130": 1.643}, "bond_angles_degrees": [103.3, 103.4, 107.0, 108.8, 112.9, 120.4], "iao_charge": 1.77, "iao_charge_in_the_clean_stack": 1.81}, {"atom": "Si151", "bonds_angstrom": {"O216": 1.588, "O229": 1.593, "O191": 1.624, "O208": 1.783}, "bond_angles_degrees": [87.2, 106.4, 109.1, 113.5, 117.8, 118.5], "iao_charge": 1.83, "iao_charge_in_the_clean_stack": 1.83}, {"atom": "Ga9", "bonds_angstrom": {"O99": 1.862, "O115": 1.866, "O131": 1.968, "O117": 1.979, "O130": 2.009}, "iao_charge": 1.13, "iao_charge_in_the_clean_stack": 1.12}, {"atom": "O140", "bonds_angstrom": {"Si173": 1.624, "Ga4": 1.914}, "bond_angles_degrees": [133.6], "iao_charge": -0.88, "iao_charge_in_the_clean_stack": -0.78}, {"atom": "Ga10", "bonds_angstrom": {"O96": 1.853, "O134": 1.854, "O117": 1.925, "O119": 1.932, "O126": 2.163}, "iao_charge": 1.15, "iao_charge_in_the_clean_stack": 1.12}], "distances_across_the_defect_angstrom": {"Si173–Si151": 4.44}, "new_bonds_angstrom": {"O140–Si173": 1.62, "Si151–O208": 1.78}, "broken_bonds_angstrom": {"Ga9–O140": 2.55, "Ga10–O140": 3.04}, "largest_move_of_a_host_atom_angstrom": {"within 5 Å": 1.48, "beyond": 0.66}, "included_correction_for_periodic_images_eV": 0.29, "near_atoms_angstrom": {"O216": [-1.84, -0.19, -1.02], "Si151": [-0.66, -0.09, -2.08], "O208": [0.43, -1.46, -1.77], "O218": [1.94, -1.54, 0.4], "O229": [0.1, 1.31, -2.24], "O146": [-0.24, 1.61, 2.27], "O237": [-0.31, -2.74, 0.44], "Si173": [0.93, -2.34, 1.4], "Si163": [2.03, -1.74, -1.18], "O130": [0.37, -1.41, 2.63], "Ga1": [-2.02, 1.47, 1.92], "O150": [-2.47, -0.33, 2.08], "O239": [2.86, -0.67, -2.03], "O243": [-2.8, -2.47, 0.19], "O191": [-0.91, -0.72, -3.56], "Si153": [-1.7, -3.35, 0.92], "Si161": [0.03, -2.04, -3.4], "O126": [-1.84, -3.19, 2.57], "O140": [1.37, -3.77, 2.04], "O131": [3.03, -1.86, 2.89], "Ga9": [1.5, -2.23, 4.07], "O115": [1.76, -0.55, 4.85], "O117": [-0.29, -2.77, 4.7], "O134": [-0.88, 4.58, 3.0], "Ga4": [2.62, 5.28, 1.36], "Ga10": [-0.85, -4.48, 4.0], "O99": [2.55, -3.5, 4.93], "O119": [-2.62, -4.7, 4.74], "O96": [0.66, 5.1, 5.02]}}, "change of HSE06's formation energy in a cell of twice the area, eV": 0.13, "higher_forms_without_the_electronic_search": {"r²SCAN": [{"eV_higher": 0.57, "net_spin_moment_mu_B": 0, "new_bonds_angstrom": {"O140–Si173": 1.64}, "broken_bonds_angstrom": {"Ga9–O140": 2.54, "Ga10–O140": 2.89}}, {"eV_higher": 0.85, "net_spin_moment_mu_B": 0, "new_bonds_angstrom": {"O140–Si173": 1.65, "Si151–O201": 1.9}, "broken_bonds_angstrom": {"Ga10–O140": 2.86, "Ga14–O130": 2.51}}]}}, {"charge": "+1", "formation_energy_eV": {"HSE06": 2.38, "HISS": 1.96, "r²SCAN": 3.47}, "in_HSE06": {"net_spin_moment_mu_B": 1, "atoms": [{"atom": "Si173", "bonds_angstrom": {"O237": 1.597, "O218": 1.606, "O140": 1.643, "O130": 1.659}, "bond_angles_degrees": [104.4, 105.0, 106.4, 106.7, 116.2, 117.2], "iao_charge": 1.78, "iao_charge_in_the_clean_stack": 1.81}, {"atom": "Si151", "bonds_angstrom": {"O191": 1.617, "O229": 1.65, "O216": 1.658}, "bond_angles_degrees": [103.9, 105.6, 115.8], "iao_charge": 1.39, "iao_charge_in_the_clean_stack": 1.83}, {"atom": "Ga9", "bonds_angstrom": {"O99": 1.866, "O115": 1.878, "O131": 1.953, "O130": 1.987, "O117": 1.988}, "iao_charge": 1.12, "iao_charge_in_the_clean_stack": 1.12}, {"atom": "O140", "bonds_angstrom": {"Si173": 1.643, "Ga4": 1.928}, "bond_angles_degrees": [129.1], "iao_charge": -0.87, "iao_charge_in_the_clean_stack": -0.78}, {"atom": "Ga10", "bonds_angstrom": {"O134": 1.849, "O96": 1.864, "O117": 1.929, "O119": 1.946, "O126": 2.147}, "iao_charge": 1.15, "iao_charge_in_the_clean_stack": 1.12}], "distances_across_the_defect_angstrom": {"Si173–Si151": 5.35}, "new_bonds_angstrom": {"O140–Si173": 1.64}, "broken_bonds_angstrom": {"Ga9–O140": 2.49, "Ga10–O140": 2.94}, "largest_move_of_a_host_atom_angstrom": {"within 5 Å": 1.27, "beyond": 0.41}, "hirshfeld_spins": {"Si151": 0.67}, "hyperfine_couplings_MHz": [{"atom": "Si151", "isotope": "Si-29", "isotropic": -1230.8, "principal_values": [-1348.8, -1172.1, -1171.3]}, {"atom": "O191", "isotope": "O-17", "isotropic": -82.1, "principal_values": [-94.9, -76.1, -75.4]}, {"atom": "O216", "isotope": "O-17", "isotropic": -66.6, "principal_values": [-94.2, -53.3, -52.2]}, {"atom": "O229", "isotope": "O-17", "isotropic": -66.8, "principal_values": [-92.1, -54.6, -53.7]}], "localised_orbitals": [{"eV": 2.46, "spin": "up", "filling": 1.0, "share_on_the_near_atoms": 0.9, "largest_shares": {"Si151": 0.61, "O216": 0.11, "O229": 0.1}}, {"eV": 5.9, "spin": "down", "filling": 0.0, "share_on_the_near_atoms": 0.56, "largest_shares": {"Si151": 0.37, "O216": 0.06, "O229": 0.06}}], "included_correction_for_periodic_images_eV": -0.05, "near_atoms_angstrom": {"O216": [-1.97, -0.1, -1.01], "O218": [2.0, -1.7, 0.39], "O237": [-0.37, -2.68, 0.5], "O146": [-0.21, 1.57, 2.29], "O229": [-0.24, 1.65, -2.34], "Si173": [0.92, -2.36, 1.38], "Si151": [-1.45, 0.53, -2.45], "O130": [0.41, -1.41, 2.64], "Ga1": [-1.98, 1.43, 1.88], "O208": [0.75, -2.42, -1.78], "Si163": [2.19, -1.98, -1.19], "O150": [-2.46, -0.35, 2.1], "O191": [-0.77, -0.7, -3.25], "O239": [2.74, -0.72, -2.01], "O243": [-2.84, -2.46, 0.21], "Si161": [0.07, -2.07, -3.2], "Si153": [-1.74, -3.34, 0.93], "O140": [1.32, -3.78, 2.09], "O126": [-1.86, -3.2, 2.6], "O131": [3.07, -1.88, 2.92], "Ga9": [1.52, -2.26, 4.04], "O115": [1.78, -0.58, 4.86], "O117": [-0.28, -2.79, 4.69], "O134": [-0.85, 4.55, 3.0], "Ga4": [2.29, -5.28, 1.35], "Ga10": [-0.83, -4.49, 3.97], "O99": [2.56, -3.52, 4.95], "O119": [-2.6, -4.71, 4.74], "O96": [0.67, 5.09, 5.03]}}, "change of HSE06's formation energy in a cell of twice the area, eV": 0.06, "higher_forms_without_the_electronic_search": {"r²SCAN": [{"eV_higher": 1.26, "net_spin_moment_mu_B": 1, "new_bonds_angstrom": {"O140–Si173": 1.64, "Si151–O201": 1.91}, "broken_bonds_angstrom": {"Ga1–O199": 2.6, "Ga10–O140": 2.91, "Ga14–O130": 2.55}}, {"eV_higher": 1.75, "net_spin_moment_mu_B": 1}]}}, {"charge": "0", "formation_energy_eV": {"HSE06": 5.23, "HISS": 5.7, "r²SCAN": 5.47}, "in_HSE06": {"net_spin_moment_mu_B": 0, "atoms": [{"atom": "Si173", "bonds_angstrom": {"O237": 1.591, "O218": 1.606, "O140": 1.649, "O130": 1.653}, "bond_angles_degrees": [103.5, 106.4, 107.0, 107.8, 114.3, 117.2], "iao_charge": 1.78, "iao_charge_in_the_clean_stack": 1.81}, {"atom": "Si151", "bonds_angstrom": {"O216": 1.642, "O191": 1.65, "O229": 1.662, "Ga1": 2.603}, "bond_angles_degrees": [99.6, 101.3, 102.4, 115.4, 116.4, 121.4], "iao_charge": 1.41, "iao_charge_in_the_clean_stack": 1.83}, {"atom": "Ga6", "bonds_angstrom": {"O98": 1.911, "O122": 1.921, "O133": 1.923, "O134": 1.978, "O111": 1.98}, "iao_charge": 1.11, "iao_charge_in_the_clean_stack": 1.11}, {"atom": "O119", "bonds_angstrom": {"Ga21": 1.873, "Ga10": 1.92, "Ga11": 1.921}, "bond_angles_degrees": [103.1, 116.8, 124.8], "iao_charge": -0.75, "iao_charge_in_the_clean_stack": -0.74}, {"atom": "Ga7", "bonds_angstrom": {"O139": 1.851, "O127": 1.876, "O133": 1.879, "O100": 1.986}, "bond_angles_degrees": [92.5, 93.3, 101.8, 105.1, 113.7, 149.4], "iao_charge": 1.15, "iao_charge_in_the_clean_stack": 1.15}, {"atom": "O118", "bonds_angstrom": {"Ga23": 1.812, "Ga8": 1.986, "Ga13": 2.048}, "bond_angles_degrees": [92.2, 118.7, 128.2], "iao_charge": -0.77, "iao_charge_in_the_clean_stack": -0.76}, {"atom": "Ga9", "bonds_angstrom": {"O99": 1.88, "O115": 1.881, "O131": 1.947, "O117": 1.98, "O130": 1.994}, "iao_charge": 1.12, "iao_charge_in_the_clean_stack": 1.12}, {"atom": "O140", "bonds_angstrom": {"Si173": 1.649, "Ga4": 1.935}, "bond_angles_degrees": [125.9], "iao_charge": -0.86, "iao_charge_in_the_clean_stack": -0.78}], "distances_across_the_defect_angstrom": {"Si173–Si151": 4.6}, "new_bonds_angstrom": {"Ga1–Si151": 2.6, "O140–Si173": 1.65}, "broken_bonds_angstrom": {"Ga6–O119": 2.44, "Ga7–O118": 2.37, "Ga9–O140": 2.41, "Ga10–O140": 2.85}, "largest_move_of_a_host_atom_angstrom": {"within 5 Å": 1.27, "beyond": 0.42}, "localised_orbitals": [{"eV": 1.39, "spin": "both", "filling": 1.0, "share_on_the_near_atoms": 0.82, "largest_shares": {"Si151": 0.27, "Ga1": 0.22, "O216": 0.12, "O150": 0.08}}], "included_correction_for_periodic_images_eV": -0.01, "near_atoms_angstrom": {"O191": [-0.37, -0.65, -1.62], "Si151": [-1.29, 0.66, -1.24], "Ga1": [-1.73, 1.34, 1.24], "O237": [-0.31, -2.68, 0.46], "O146": [-0.15, 1.64, 2.23], "O218": [2.11, -1.84, 0.38], "Si173": [0.96, -2.38, 1.36], "O229": [-0.64, 1.85, -2.19], "O130": [0.49, -1.37, 2.58], "O150": [-2.43, -0.33, 2.08], "Si161": [-0.06, -1.9, -2.61], "O216": [-2.77, 0.1, -1.68], "O243": [-2.69, -2.04, 0.04], "Si163": [2.35, -2.18, -1.19], "O208": [1.0, -2.84, -1.82], "O239": [2.79, -0.88, -2.02], "Si153": [-1.8, -3.09, 0.84], "O133": [-2.95, 2.3, 2.53], "O140": [1.34, -3.78, 2.15], "O131": [3.17, -1.87, 2.9], "Ga9": [1.6, -2.24, 3.99], "O115": [1.85, -0.57, 4.81], "Ga8": [3.73, -0.15, 3.62], "Ga13": [3.0, 2.66, 3.49], "O117": [-0.18, -2.78, 4.66], "O134": [-0.75, 4.63, 2.98], "Ga6": [-2.47, 3.85, 3.58], "O139": [-5.24, 0.19, 2.68], "Ga4": [2.33, -5.26, 1.4], "Ga7": [-4.58, 1.79, 3.33], "O98": [-1.47, 2.96, 4.94], "Ga10": [-0.73, -4.46, 3.98], "Ga11": [-3.53, -3.44, 3.59], "O100": [-3.66, 0.92, 4.86], "O127": [4.74, 3.01, 2.69], "O122": [-3.26, 5.02, 2.28], "O118": [4.12, 1.46, 4.72], "O99": [2.63, -3.5, 4.94], "O119": [-2.5, -4.6, 4.72], "O111": [-4.15, 3.87, 4.62], "Ga23": [3.96, 1.66, 6.51], "Ga21": [-2.63, -4.68, 6.58]}}, "change of HSE06's formation energy in a cell of twice the area, eV": 0.03, "higher_forms_without_the_electronic_search": {"r²SCAN": [{"eV_higher": 0.41, "net_spin_moment_mu_B": 0, "new_bonds_angstrom": {"Si151–Si173": 2.5}}, {"eV_higher": 2.05, "net_spin_moment_mu_B": 0, "new_bonds_angstrom": {"O140–Si173": 1.66}, "broken_bonds_angstrom": {"Ga9–O140": 2.43, "Ga10–O140": 2.88}}]}}], "to_add_to_HSE06's_formation_energies_eV": {"with O from amorphous SiO₂ that is in equilibrium with the element Si": -4.29}, "agreement_of_the_functionals": {"formation_energies_of_one_sign": "2 of 3"}, "run_times": ["r²SCAN relaxation in our DFT code, 20 runs (248 to 249 atoms): 51 to 2,026 s each on 16 vCPUs (AMD EPYC, AMD EPYC 9755, Intel Xeon, Intel Xeon 6975P-C).", "search of the defect's forms with the learned potential PET-MAD, 2 runs (248 atoms): 271 to 358 s each on 16 vCPUs (AMD EPYC, Intel Xeon).", "r²SCAN single point with a search for lower states in our DFT code, 4 runs (248 to 249 atoms): 101 to 368 s each on 16 vCPUs (AMD EPYC, AMD EPYC 9755, Intel Xeon 6975P-C).", "r²SCAN rough single points on the proposed forms in our DFT code, 4 runs (248 atoms): 74 to 166 s each on 16 vCPUs (AMD EPYC, Intel Xeon).", "relaxations with a learned potential, and not DFT, 6 runs (248 atoms): 7 to 15 s each on one shared H100.", "HSE06 relaxation in our DFT code (249 atoms): 293 s on 16 vCPUs (AMD EPYC).", "HSE06 single point with a search for lower states in our DFT code (249 atoms): 37 s on one H200.", "HSE06 relaxation in our DFT code, 6 runs (248 to 497 atoms): 16 to 72 s each on one H100.", "HSE06 single point with a search for lower states in our DFT code, 5 runs (248 atoms): 35 to 220 s each on one H100.", "HISS single point with a search for lower states in our DFT code, 4 runs (248 to 249 atoms): 49 to 61 s each on one H100.", "TASK single point with a search for lower states in our DFT code, 3 runs (248 atoms): 12 to 15 s each on one H100.", "TASK single point with a search for lower states in our DFT code (249 atoms): 143 s on 16 vCPUs (AMD EPYC).", "r²SCAN relaxation in our DFT code (249 atoms): 12 s on one H100.", "HSE06 relaxation in our DFT code (498 atoms): 26 s on one H200."]}